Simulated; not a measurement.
{"formula": "La5Ru3Ga2", "space_group": "I2_13", "property": "orbital make-up of the electronic states", "method": {"name": "r²SCAN, with Löwdin's projections of the states", "program": "our DFT code", "known_error": "In our tests on 61 crystals, our DFT code and VASP agreed within 0.05 eV on a centre and 1 point on a share nine times in ten, but another choice of orbitals often changes a share by 10 to 60% of itself, and typically moves a centre by 0.1 eV, or by 0.3 for an early metal's d and 0.7 for a metal's p."}, "notes": ["Our DFT code projects the states on free atoms' orbitals, made orthogonal by Löwdin's method, and our own script averages over energy, so counts and shares are approximate.", "A shell's centre is the mean energy of the middle 80% of its filled states, over all its element's atoms, and its marks are the means around their 10% and 90% points. Its count includes its share of the bonds, so a formally empty shell has one too.", "Energies are from the Fermi level, and states are counted down to −12 eV, or −17 for La 5d, Ga 4s and Ga 4p. A shell may have gaps between its marks, so its centre is a mean and needn't be a level. Weight in a distant band can pull a mark far out, and the centre too.", "Densities of states are of both spins, and are converged to about 5%, except beside narrow peaks and in dips. Those at the Fermi level are averaged over about 0.1 eV, so beside a steep edge they take in its tail.", "The rest of the states lies in shells that aren't named, such as most elements' outer s, or in no orbital, as between the atoms. Most metals' empty p shells aren't projected on, so their neighbours' counts and shares take in part of that weight.", "The d shell of La is wide enough to take in part of the neighbours' states, so its weight in the filled states and at the Fermi level can be too high.", "The f shell of La is empty in the free atom, so its count is mixed in from other states, and its weight in the filled states and at the Fermi level depends much on the projection."], "structure": {"cell": {"a": 9.902}, "sites": [["La", "8a", 0.1069, 0.1069, 0.1069], ["La", "12b", 0.442, 0, 0.25], ["Ru", "12b", 0.8684, 0, 0.25], ["Ga", "8a", 0.2928, 0.2928, 0.2928]], "relaxed_in": "r²SCAN", "starting_structure": "a calculated one from the Open Quantum Materials Database"}, "values": {"filled_shells": {"La 5d": {"electrons_per_atom": 2.2, "centre_eV": -1.99, "lower_mark_eV": -4.3, "upper_mark_eV": -0.5}, "La 4f": {"electrons_per_atom": 0.2, "centre_eV": -1.51, "lower_mark_eV": -2.7, "upper_mark_eV": -0.3}, "Ru 4d": {"electrons_per_atom": 7.4, "centre_eV": -2.0, "lower_mark_eV": -2.9, "upper_mark_eV": -1.1}, "Ga 4s": {"electrons_per_atom": 1.2, "centre_eV": -6.54, "lower_mark_eV": -7.0, "upper_mark_eV": -4.0}, "Ga 4p": {"electrons_per_atom": 2.0, "centre_eV": -2.17, "lower_mark_eV": -3.4, "upper_mark_eV": -0.4}}, "states_at_the_fermi_level_per_eV_per_atom": 0.69, "mean_states_per_eV_per_atom_in_ranges_from_the_fermi_level": {"−1.5 to 0 eV": 0.77, "−0.3 to 0 eV": 0.62, "0 to 0.3 eV": 0.47, "0 to 1.5 eV": 0.83}, "shares_at_the_fermi_level_percent": {"La 5d": 40, "Ru 4d": 21, "Ga 4p": 20, "La 4f": 6, "Ga 4s": 1, "the rest": 12}, "states_at_the_fermi_level_per_eV_per_atom_of_its_element": {"La 5d": 0.55, "La 4f": 0.081, "Ru 4d": 0.47, "Ga 4s": 0.05, "Ga 4p": 0.68}}, "ground_state": {"method": "r²SCAN", "program": "our DFT code", "energy_above_hull_meV_per_atom": 0, "magnetic_order": "none"}, "notes_on_the_results": {"notes": ["Within 1.5 eV of the Fermi level the density of states, per eV and atom and averaged over about 0.1 eV, is highest (1.97) at the lower end of that range. Within 1.5 eV of the Fermi level it is lowest (0.37) at +0.20 eV."]}, "run_times": {"this_property": ["Our DFT code, r²SCAN single point with density of states (20 atoms, 5×5×5 k-mesh, 10×10×10 k-mesh for the density of states): 87 s on 16 vCPUs (AMD EPYC)."]}}